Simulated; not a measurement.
{"stack_from_the_bottom_up": "Cu(111) | Rh(111)", "subject": "The electrical resistance and the adhesion of a clean, sharp join of two conductors, as at the floor of a via in a chip's wiring.", "series": ["Joins of Cu(111) and Rh(111) (what changes is the share of the two first planes' atoms that have changed places)", "Sharp joins of Cu and Rh (what changes is their faces or their orientation, and with those the strains of the match)", "Sharp joins with Cu(111) (what changes is the other conductor, and with it the match of the lattices)", "Sharp joins with Rh(111) (what changes is the other conductor, and with it the match of the lattices)"], "method": {"structure": "Plane-wave PAW r²SCAN in our DFT code, at 0 K, with a smooth cutoff centred on 450 eV and no spin–orbit coupling. The slab has 125 atoms and 74 Å², with vacuum beyond it and a dipole correction. Its crystals share one plane lattice, at which each bulk was relaxed along the normal. Each lead's outer planes keep that bulk's spacing, and the upper ones move as one block. The rest was relaxed with 12 k-points in the plane and 0.2 eV of Gaussian smearing, without spin.", "search": "The learned potentials PET-MAD-XS and PET-MAD proposed forms, in 360 relaxations and short anneals. Those varied each crystal's translation and twin, and the number of each lead's atoms at its face (by whole formula units), which come from or go to its bulk. 2 of 2 independent searches ended within 0.01 J/m² of PET-MAD's lowest. r²SCAN relaxed 5 forms, and the lowest that kept both leads' crystals whole is given. The faces, their terminations and orientation, and the repeat were chosen, and not searched. The interfaces were kept sharp, so mixing and reaction weren't tried.", "resistance": "Landauer transmission at zero bias between two semi-infinite perfect crystals, from plane-wave PAW DFT in our DFT code, in r²SCAN, PBEsol and LAK (the meta-GGA of Lebeda, Aschebrock and Kümmel), all on one structure. The junction's potential comes from a slab of 250 atoms, with about 15 Å or more of each crystal, k-points that span 38 Å or more, a Gaussian smearing of 0.1 eV and no search for lower electronic states. Each crystal's potential comes from a bulk run of its own. The plane waves fade out smoothly around 450 eV in r²SCAN, 360 eV in PBEsol and 570 eV in LAK. The conductance per area, G, is averaged over the electrons' energies at 300 K, with the atoms at rest, and is summed over 74 inequivalent k-points in r²SCAN, on a fixed mesh of 12×12. With G₁ and G₂ the perfect crystals' ballistic conductances, the specific resistance is 1/G − (1/G₁ + 1/G₂)/2, a formula that takes the arriving electrons' directions to be randomised. 1 fΩ m² is 10⁻¹⁵ Ω m².", "adhesion": "The work of adhesion parts two materials. A bare lead is left with a perfect, pure face, for which any atoms come from or go to its bulk. Each half keeps the stack's plane lattice, and was shaken and relaxed by r²SCAN, with no search for reconstructions. The energies are single points with 24 k-points and 0.15 eV of smearing, extrapolated to none, each with a search for lower electronic states, which tries other magnetic orders in r²SCAN only. PBEsol and RPBE use r²SCAN's structures, scaled evenly to their own mean volume of the two leads."}, "checks_and_errors": {"resistance": "This method missed its lab check. On sharp joins of 27 pairs of elemental metals, the main method differed from the resistances measured in cold, mostly sputtered multilayers by a factor of 1.8 on average, with 16 too high, and several off by over threefold. A magnet counted by a quarter of the sum of its two spins' resistances. Without the 4 pairs that mix most in those samples the mean factor was 1.6. Where two pairs' measurements differ by over 75%, it ordered them rightly 83% of the time. Through a layer of h-BN it was many orders of magnitude under the one measurement, whose transferred sheet may not have been in clean contact. We found no usable measurement for a conducting liner, a residue or a compound's join. As a second code, SIESTA with TBtrans repeated 88 of our smaller junctions in PBEsol, on the same structures and by the same formula. Of those, 53 had a liner or residue, and 81 were drawn at random. It gave no result on 2 more. It hadn't finished 2 more. Our DFT code's whole resistance differed from SIESTA's by a median 1.9%, and by at most 17%.", "adhesion": "Works of adhesion missed our lab check, on 12 similar pairs, nearly all with Cu. Clean cells at 0 K differed from the measurements, most of which were made hot, by 99% of their size on average (10 too high).", "our_tests_of_these_stacks": "In 12 stacks, longer leads with refined k-points moved the resistance by under 4%, but by 9% through graphene. In eight, denser k-points moved the work by under 1%. Relaxing 4 Å more of each lead moved the work by up to 3%, and the resistance by up to 4% in six joins and by 5, 9 and 21% through three crystalline films. In 12 joins drawn at random, a search of twice the effort from another seed found a form over 0.01 J/m² lower once, by 0.02 J/m². Another orientation can change both values far more.", "limits": "A real join is often rough, mixed or contaminated. A small repeat has no widely spaced misfit dislocations, and fixes the crystals' orientation and strain."}, "layers_in_r²SCAN": {"lower Cu": {"crystal": "fcc", "surface_cells": 13, "principal_strains_in_the_plane_percent": [1.1, 1.1], "strain_along_the_normal_percent": -0.8}, "upper Rh": {"crystal": "fcc", "surface_cells": 12, "principal_strains_in_the_plane_percent": [-1.0, -1.0], "strain_along_the_normal_percent": 0.6, "least_angle_between_its_closest_rows_and_those_of_the_crystal_below_deg": 16}, "atoms_added_to_the_lower_and_the_upper_lead's_perfect_face": [0, 0]}, "resistance": {"by_method": {"r²SCAN": {"specific_resistance_fOhm_m2": 0.422, "conductance_per_fOhm_m2": 0.9139, "perfect_crystal's_ballistic_conductance_per_fOhm_m2": {"lower Cu": 1.11, "upper Rh": 2.25}, "percent_of_channels_reflected": {"lower Cu": 17.9, "upper Rh": 59.4}, "percent_that_must_reflect_for_want_of_a_channel_at_the_same_wavevector_of_this_cell": {"lower Cu": 0.0, "upper Rh": 51.0}, "change_in_the_resistance_on_every_other_k_point_percent": -1.1}, "PBEsol": {"specific_resistance_fOhm_m2": 0.427, "conductance_per_fOhm_m2": 0.9082, "perfect_crystal's_ballistic_conductance_per_fOhm_m2": {"lower Cu": 1.11, "upper Rh": 2.23}, "percent_of_channels_reflected": {"lower Cu": 18.2, "upper Rh": 59.4}, "percent_that_must_reflect_for_want_of_a_channel_at_the_same_wavevector_of_this_cell": {"lower Cu": 0.0, "upper Rh": 50.0}, "change_in_the_resistance_on_every_other_k_point_percent": 1.2}, "LAK": {"specific_resistance_fOhm_m2": 0.418, "conductance_per_fOhm_m2": 0.9195, "perfect_crystal's_ballistic_conductance_per_fOhm_m2": {"lower Cu": 1.11, "upper Rh": 2.27}, "percent_of_channels_reflected": {"lower Cu": 17.5, "upper Rh": 59.4}, "percent_that_must_reflect_for_want_of_a_channel_at_the_same_wavevector_of_this_cell": {"lower Cu": 0.0, "upper Rh": 51.0}, "change_in_the_resistance_on_every_other_k_point_percent": -1.8}}, "range_across_methods_as_percent_of_their_mean": 2.1, "what_it_adds_to_a_via_of_10_by_10_nm_in_r²SCAN_ohm": 4.22, "specific_resistance_if_the_join_scattered_every_electron_at_random_from_r²SCAN's_leads_fOhm_m2": 0.672}, "adhesion": {"lower Cu | upper Rh": {"work_of_adhesion_J_m2": {"r²SCAN": 3.27, "PBEsol": 3.48, "RPBE": 2.46}, "work_functions_of_the_parted_faces_in_r²SCAN_eV": {"lower half": 4.8, "upper half": 5.17}}}, "other_low_forms": [{"r²SCAN_energy_over_the_given_form_J_m2": 0.018, "r²SCAN_specific_resistance_fOhm_m2": 0.449}], "bonds_and_charges_in_r²SCAN": {"lower Cu | upper Rh": {"spacing_of_the_two_first_layers_A": 2.25, "their_ranges_of_heights_A": [0.2, 0.06], "pairs_of_the_two_materials": {"Cu-Rh": {"shortest_A": 2.44, "within_3.29_A": {"per_nm2": 50.3, "mean_A": 2.75}}}, "atoms_at_the_interface": {"lower Cu": {"Cu": {"atoms": 13, "mean_bader_charge_e": 0.06, "mean_hirshfeld_moment_muB": 0.0}}, "upper Rh": {"Rh": {"atoms": 12, "mean_bader_charge_e": -0.09, "mean_hirshfeld_moment_muB": -0.01}}}}, "the leads' deeper relaxed planes": {"lower Cu": {"Cu": {"atoms": 26, "mean_bader_charge_e": 0.01, "mean_hirshfeld_moment_muB": 0.0}}, "upper Rh": {"Rh": {"atoms": 24, "mean_bader_charge_e": 0.01, "mean_hirshfeld_moment_muB": -0.04}}}, "net_bader_charge_e_per_nm2": {"lower Cu": 1.2, "upper Rh": -1.2}}, "notes": ["r²SCAN found moments of up to 0.3 μB in the stack and 0.4 μB in the upper half, counting the slab's far faces. The other methods' single points lost them, so those moments may be an artefact of r²SCAN."], "structure": {"about": "The relaxed slab. Its first 26 atoms and its next 24 are perfect crystal, which the lower and the upper lead continue.", "cell_A": [[9.2129, 0.0, 0.0], [-4.6064, 7.9786, 0.0], [0.0, 0.0, 33.0]], "atoms_A": [["Cu", 4.961, 4.092, 8.549], ["Cu", 4.252, 6.547, 8.549], ["Cu", 8.15, 1.023, 8.549], ["Cu", -1.772, 3.478, 8.549], ["Cu", -2.48, 5.933, 8.549], ["Cu", 1.417, 0.409, 8.549], ["Cu", 0.709, 2.864, 8.549], ["Cu", 0.0, 5.319, 8.549], ["Cu", -0.709, 7.774, 8.549], ["Cu", 3.189, 2.25, 8.549], ["Cu", 2.48, 4.705, 8.549], ["Cu", 1.772, 7.16, 8.549], ["Cu", 5.669, 1.637, 8.549], ["Cu", 3.898, 5.114, 6.5], ["Cu", 3.189, 7.569, 6.5], ["Cu", 7.087, 2.046, 6.5], ["Cu", 6.378, 4.501, 6.5], ["Cu", -3.543, 6.956, 6.5], ["Cu", 0.354, 1.432, 6.5], ["Cu", -0.354, 3.887, 6.5], ["Cu", -1.063, 6.342, 6.5], ["Cu", 2.835, 0.818, 6.5], ["Cu", 2.126, 3.273, 6.5], ["Cu", 1.417, 5.728, 6.5], ["Cu", 5.315, 0.205, 6.5], ["Cu", 4.606, 2.66, 6.5], ["Rh", 1.004, 6.892, 23.525], ["Rh", 3.307, 0.243, 23.525], ["Rh", 1.004, 1.573, 23.525], ["Rh", -1.3, 2.903, 23.525], ["Rh", 5.61, 4.233, 23.525], ["Rh", 3.307, 5.562, 23.525], ["Rh", 7.913, 0.243, 23.525], ["Rh", 5.61, 1.573, 23.525], ["Rh", 3.307, 2.903, 23.525], ["Rh", 1.004, 4.233, 23.525], ["Rh", -1.3, 5.562, 23.525], ["Rh", -3.603, 6.892, 23.525], ["Rh", 2.539, 6.892, 25.732], ["Rh", 4.842, 0.243, 25.732], ["Rh", 2.539, 1.573, 25.732], ["Rh", 0.236, 2.903, 25.732], ["Rh", -2.067, 4.233, 25.732], ["Rh", 4.842, 5.562, 25.732], ["Rh", 0.236, 0.243, 25.732], ["Rh", 7.145, 1.573, 25.732], ["Rh", 4.842, 2.903, 25.732], ["Rh", 2.539, 4.233, 25.732], ["Rh", 0.236, 5.562, 25.732], ["Rh", -2.067, 6.892, 25.732], ["Cu", 8.187, 1.189, 14.677], ["Cu", -1.887, 3.594, 14.67], ["Cu", -2.552, 5.926, 14.72], ["Cu", 1.46, 0.359, 14.726], ["Cu", 0.7, 2.892, 14.729], ["Cu", 0.027, 5.326, 14.739], ["Cu", -0.578, 7.686, 14.657], ["Cu", 3.178, 2.094, 14.648], ["Cu", 2.428, 4.678, 14.726], ["Cu", 1.896, 7.251, 14.677], ["Cu", 5.686, 1.68, 14.542], ["Cu", 4.782, 4.057, 14.65], ["Cu", 4.239, 6.602, 14.728], ["Cu", 7.108, 2.085, 12.594], ["Cu", 6.324, 4.514, 12.629], ["Cu", -3.554, 6.959, 12.65], ["Cu", 0.397, 1.447, 12.654], ["Cu", -0.353, 3.892, 12.671], ["Cu", -1.081, 6.307, 12.655], ["Cu", 2.847, 0.772, 12.622], ["Cu", 2.13, 3.28, 12.663], ["Cu", 1.407, 5.751, 12.673], ["Cu", 5.331, 0.199, 12.594], ["Cu", 4.575, 2.666, 12.584], ["Cu", 3.856, 5.156, 12.646], ["Cu", 3.213, 7.621, 12.636], ["Cu", 6.017, 3.077, 10.574], ["Cu", 5.298, 5.535, 10.589], ["Cu", 0.007, 0.014, 10.591], ["Cu", -0.691, 2.463, 10.588], ["Cu", -1.427, 4.902, 10.598], ["Cu", -2.132, 7.354, 10.589], ["Cu", 1.783, 1.849, 10.595], ["Cu", 1.06, 4.306, 10.607], ["Cu", 0.34, 6.745, 10.591], ["Cu", 4.247, 1.227, 10.572], ["Cu", 3.53, 3.704, 10.584], ["Cu", 2.82, 6.16, 10.596], ["Cu", 6.735, 0.626, 10.576], ["Rh", -3.598, 6.9, 16.917], ["Rh", 7.892, 0.199, 16.925], ["Rh", 5.602, 1.565, 16.974], ["Rh", 3.33, 2.963, 16.936], ["Rh", 1.01, 4.24, 16.93], ["Rh", -1.3, 5.556, 16.924], ["Rh", 3.27, 0.286, 16.928], ["Rh", 1.002, 1.577, 16.923], ["Rh", -1.267, 2.855, 16.934], ["Rh", 5.667, 4.239, 16.933], ["Rh", 3.32, 5.574, 16.924], ["Rh", 0.948, 6.884, 16.928], ["Rh", -2.066, 6.895, 19.114], ["Rh", 0.233, 0.243, 19.115], ["Rh", 7.147, 1.565, 19.114], ["Rh", 4.848, 2.909, 19.112], ["Rh", 2.537, 4.239, 19.133], ["Rh", 0.233, 5.557, 19.135], ["Rh", 4.833, 0.239, 19.117], ["Rh", 2.537, 1.589, 19.118], ["Rh", 0.241, 2.904, 19.132], ["Rh", -2.052, 4.227, 19.124], ["Rh", 4.848, 5.561, 19.114], ["Rh", 2.528, 6.883, 19.12], ["Rh", -0.533, 6.894, 21.338], ["Rh", 1.771, 0.245, 21.33], ["Rh", -0.534, 1.57, 21.336], ["Rh", 6.379, 2.901, 21.334], ["Rh", 4.078, 4.232, 21.336], ["Rh", 1.771, 5.562, 21.345], ["Rh", 6.376, 0.242, 21.334], ["Rh", 4.074, 1.575, 21.332], ["Rh", 1.772, 2.904, 21.343], ["Rh", -0.532, 4.231, 21.346], ["Rh", -2.833, 5.562, 21.332], ["Rh", 4.075, 6.89, 21.33]]}, "run_times": ["r²SCAN relaxation of a bulk crystal, in our DFT code, 2 runs (1 atoms): 4 to 5 s each on 8 vCPUs (AMD EPYC).", "r²SCAN relaxation of the bulk crystals on their common plane lattice, in our DFT code (1 atoms): 14 s on 8 vCPUs (AMD EPYC).", "search for the stack's forms with the learned potentials PET-MAD-XS and PET-MAD, 2 runs (125 atoms): 368 to 532 s each on 16 vCPUs (AMD EPYC).", "r²SCAN relaxation of the stack, in our DFT code, 5 runs (124 to 125 atoms): 17 to 26 s each on one H200.", "r²SCAN single point of a strained bulk crystal, in our DFT code (1 atoms): 19 s on 8 vCPUs (AMD EPYC).", "r²SCAN single point, in our DFT code, 4 runs (60 to 125 atoms): 26 to 130 s each on one H200.", "r²SCAN relaxation of one of the parted halves, in our DFT code, 2 runs (60 to 65 atoms): 9 to 14 s each on one H200.", "PBEsol relaxation of a bulk crystal, in our DFT code, 2 runs (1 atoms): 5 to 9 s each on 8 vCPUs (AMD EPYC).", "PBEsol single point, in our DFT code, 3 runs (60 to 125 atoms): 13 to 28 s each on one H200.", "RPBE relaxation of a bulk crystal, in our DFT code, 2 runs (1 atoms): 5 to 6 s each on 8 vCPUs (AMD EPYC).", "RPBE single point, in our DFT code, 3 runs (60 to 125 atoms): 17 to 30 s each on one H200.", "r²SCAN transmission in our DFT code, 2 runs (250 atoms): 138 to 139 s each on one H200.", "PBEsol transmission in our DFT code (250 atoms): 113 s on one H200.", "LAK transmission in our DFT code (250 atoms): 183 s on one H200."]}